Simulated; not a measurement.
{"formula": "Be2Ge2As3P", "space_group": "C2", "property": "point defect", "of": {"defect": "Al on Be's site"}, "method": {"name": "r²SCAN supercell at one k-point, searched from several starting structures in PBEsol, corrected for its size, and set against HSE06's band edges", "program": "VASP 6.6.1, with our DFT code for the band edges and the permittivity, and pydefect 0.10.1 for the correction", "known_error": "Twenty donors' levels were 0.15 eV from measured ones on average, but the seven deeper than 0.1 eV were 0.4 off and the worst 1.4; formation energies were 0.5 eV off for Schottky and Frenkel pairs, nearly all in halides, and a like calculation of neutral oxygen vacancies was 0.8 eV off."}, "notes": ["Charges from +1 to −1 were calculated, in a supercell of 48 atoms whose images lie 10.0 Å apart. There, at one mean-value k-point, away from Γ, VASP relaxed eight defect structures with PBEsol, and then, with r²SCAN, the best at each charge that the defect held. A relaxation stops, often at its first step in the second functional, once it is predicted to gain under 4 meV more in the first or 8 meV in the second, and that gain is counted. One that runs out of steps may have up to 50 meV left. The size correction (after Kumagai and Oba) uses a static permittivity of 11.7 to 12.0 by axis.", "Only the nearest neighbours are listed, so longer bonds may be left out."], "caution": "Some of these results are doubtful; see the notes after them.", "values": {"host_band_gap_eV": 1.33, "stable_charges": [1, 0], "transition_levels": [{"charges": "+1/0", "above_valence_band_eV": 1.29, "below_conduction_band_eV": 0.04, "kind": "shallow donor"}], "formation_energy_with_fermi_level_at_valence_band_top_eV": {"+1": -0.05, "0": 1.25}, "formation_energy_with_fermi_level_in_mid_gap_eV": 0.62, "growth_for_these_energies": {"favours_the_defect": "most", "chemical_potentials_from_elements_at_0_K_eV": {"Al": -1.18, "Be": -0.73}, "in_equilibrium_with": ["solid BeGeAs₂ from the Materials Project", "solid AlP from the Materials Project", "solid GeAs from the Materials Project"]}}, "structure": {"cell": {"a": 11.984, "b": 5.35, "c": 5.342, "beta": 116.46}, "sites": [["Be", "4c", 0.1216, 0, 0.8631], ["Ge", "4c", 0.1235, 0.4864, 0.379], ["As", "2a", 0, 0.7696, 0], ["As", "4c", 0.2501, 0.2428, 0.2199], ["P", "2b", 0, 0.2189, 0.5]], "relaxed_in": "r²SCAN", "starting_structure": "a calculated one from the Open Quantum Materials Database"}, "ground_state": {"method": "r²SCAN", "program": "our DFT code", "energy_above_hull_meV_per_atom": 3, "magnetic_order": "none"}, "notes_on_the_results": {"notes": ["Aligned by the mean electrostatic potential, HSE06's valence-band top lies 0.21 eV below r²SCAN's, and its conduction-band bottom 0.18 eV above r²SCAN's, whose gap is 0.94 eV with the supercell's settings. Unless it is said below, a deep level stays put while those edges move, so its depth changes by that edge's shift.", "The level (+1/0) is shallow: no deeper state of its electron was found by a search that began in PBEsol, and a hydrogen-like model with a calculated band mass of 0.36 free-electron masses binds it by roughly 0.035 eV.", "At a charge of +1, it has 1 P at 2.33 Å and 3 As at 2.40 Å, where Be had 1 P at 2.18 Å and 3 As at 2.26 Å.", "These energies put the crystal 3 meV per atom above its competing phases of other formulas, which is within the functional's error, so it is taken as level with them, which narrows the chemical potentials' range or fixes them.", "At a charge of −1 the extra electrons spread widely from each of the search's usual starting structures that settled in PBEsol, whose conduction band lies too low. So four distorted starting structures were relaxed again at a k-point where that band lies 0.33 eV higher. None gave a settled structure with those electrons localised in the gap. A DX centre isn't ruled out.", "With the Fermi level less than 0.05 eV above the valence-band top its energy is below zero, so it would form until it had pushed the Fermi level back.", "The remaining notes are on the crystal's structure and ground state.", "At its size, the gap in r²SCAN is typically 20 to 40% too narrow, by our tests, and can be under half the real one."]}, "run_times": {"this_property": ["Our DFT code, r²SCAN single point (8 atoms, 60 k-points): 11 s on 4 vCPUs (AMD EPYC).", "Our DFT code, HSE06 single point with band energies (8 atoms, 5×5×5 k-mesh, bands at 3 k-points): 99 s on 16 vCPUs (AMD EPYC).", "Our DFT code, r²SCAN single point with band energies (8 atoms, 135 k-points, bands at 4 k-points): 16 s on 4 vCPUs (AMD EPYC).", "Our DFT code, r²SCAN DFPT Γ-point phonons, permittivity and Born charges with their ground state (8 atoms, 128 k-points, 432-point k-mesh for the density and further k-points of its own for the field's response): 1.8 min on 16 vCPUs (AMD EPYC).", "pydefect, finite-size charge corrections, 7 runs: 3 s each on 4 vCPUs (AMD EPYC), summing to 21 s.", "Its runs, timed or not, include those on the perfect crystal, and any on an element, but not those behind its hull of competing phases."]}}